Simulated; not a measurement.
{"formula": "C7H10N2O6", "space_group": "C2/c", "property": "orbital make-up of the electronic states", "method": {"name": "r²SCAN+rVV10, with Löwdin's projections of the states", "program": "our DFT code", "known_error": "In our tests on 61 crystals, our DFT code and VASP agreed within 0.05 eV on a centre and 1 point on a share nine times in ten, but another choice of orbitals often changes a share by 10 to 60% of itself, and typically moves a centre by 0.1 eV, or by 0.3 for an early metal's d and 0.7 for a metal's p."}, "notes": ["Our DFT code projects the states on free atoms' orbitals, made orthogonal by Löwdin's method, and our own script averages over energy, so counts and shares are approximate.", "A shell's centre is the mean energy of the middle 80% of its filled states, over all its element's atoms, and its marks are the means around their 10% and 90% points. Its count includes its share of the bonds, so a formally empty shell has one too.", "What a shell has below the lowest energy that is counted, as in the 2s bands of N, O and F, is left out, so its count can be short.", "Energies are from the valence-band top, and states are counted down to −12 eV. A shell may have gaps between its marks, so its centre is a mean and needn't be a level. Weight in a distant band can pull a mark far out, and the centre too.", "The shares of the highest filled and the lowest empty state are means over any states that are degenerate with them. Those within 0.3 eV can differ, since a flatter band nearby can outweigh that state.", "The rest of the states lies in shells that aren't named, such as most elements' outer s, or in no orbital, as between the atoms.", "The remaining notes are on the crystal's structure and ground state.", "In a crystal of molecules, the gap in r²SCAN+rVV10 was typically 35 to 45% narrower than by G₀W₀ in our tests."], "values": {"filled_shells": {"C 2p": {"electrons_per_atom": 2.3, "centre_eV": -5.11, "lower_mark_eV": -7.9, "upper_mark_eV": -2.1}, "H 1s": {"electrons_per_atom": 0.6, "centre_eV": -5.59, "lower_mark_eV": -9.3, "upper_mark_eV": -1.9}, "O 2p": {"electrons_per_atom": 4.7, "centre_eV": -3.09, "lower_mark_eV": -7.4, "upper_mark_eV": -0.3}, "N 2p": {"electrons_per_atom": 3.7, "centre_eV": -4.88, "lower_mark_eV": -9.3, "upper_mark_eV": -0.3}}, "shares_within_0.3_eV_of_the_valence_band_top_percent": {"O 2p": 60, "N 2p": 25, "C 2p": 9, "H 1s": 4, "the rest": 2}, "shares_within_0.3_eV_of_the_conduction_band_bottom_percent": {"C 2p": 49, "O 2p": 27, "H 1s": 12, "N 2p": 5, "the rest": 7}, "shares_of_the_highest_filled_state_percent": {"O 2p": 51, "N 2p": 30, "C 2p": 11, "H 1s": 5, "the rest": 3}, "shares_of_the_lowest_empty_state_percent": {"C 2p": 48, "O 2p": 29, "H 1s": 14, "N 2p": 3, "the rest": 6}}, "structure": {"cell": {"a": 14.577, "b": 4.711, "c": 12.981, "beta": 114.82}, "sites": [["C", "4e", 0, 0.0741, 0.25], ["C", "8f", 0.0884, 0.1071, 0.7587], ["C", "8f", 0.1451, 0.3865, 0.0335], ["C", "8f", 0.2336, 0.2875, 0.1384], ["H", "8f", 0.0091, 0.2745, 0.9345], ["H", "8f", 0.0208, 0.2108, 0.3245], ["H", "8f", 0.1823, 0.1005, 0.4029], ["H", "8f", 0.2137, 0.3088, 0.2103], ["H", "8f", 0.2452, 0.0614, 0.1283], ["O", "8f", 0.0651, 0.2296, 0.0119], ["O", "8f", 0.0803, 0.2957, 0.6881], ["O", "8f", 0.1498, 0.4145, 0.4757], ["N", "8f", 0.1771, -0.0512, 0.3449]], "relaxed_in": "r²SCAN+rVV10", "starting_structure": "a measured one from the Crystallography Open Database"}, "ground_state": {"method": "r²SCAN+rVV10", "program": "our DFT code", "energy_above_hull_meV_per_atom": 139, "magnetic_order": "none"}, "notes_on_the_results": {"notes": ["The remaining notes are on the crystal's structure and ground state.", "Its volume ends 9% smaller and its cell's c ends 9% shorter than in the measured structure from which it began. The calculation leaves out thermal and zero-point expansion."]}, "run_times": {"this_property": ["Our DFT code, r²SCAN+rVV10 single point with density of states (50 atoms, 6×6×6 k-mesh, 13×13×13 k-mesh for the density of states): 6.0 min on 16 vCPUs (Intel Xeon)."]}}